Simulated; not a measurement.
{"formula": "VSb(PO4)2", "space_group": "P2_1/m", "property": "infrared spectrum", "method": {"name": "r²SCAN+U (U = 1 eV on V), from the harmonic vibrations at Γ and the Born charges, with those charges from Berry phases, and with the electronic permittivity in HSE06", "program": "dft", "known_error": "In our tests of r²SCAN on 200 measured infrared and Raman lines of 41 crystals, half of the frequencies were within 1.6% and nine in ten within 7%, soft ones worst, but no intensity was compared with a measurement; none of those tests was on a magnet."}, "notes": ["In our tests HSE06's electronic permittivity was 5% below the measured one in MnO, and 7 to 25% below PBEsol+U's in four oxides.", "By symmetry, the optical modes are 22Ag + 14Bg, seen in Raman spectra alone; and 13Au + 20Bu, seen in infrared spectra alone.", "Only a few kinds of bond are examined in naming a mode's motion, so it may also stretch others.", "The lines are at their harmonic, transverse frequencies. Stability away from Γ wasn't calculated. Intensities are areas, averaged over directions and for a mole of the formula as it's written. A relative one has the largest as 100, and is null where symmetry forbids the line. Brackets give the direction of the field that is absorbed. Only the main shares of the kinetic energy are given.", "The values leave out spin–orbit coupling.", "The remaining notes are on the crystal's structure and ground state.", "In our tests on oxides, the gap in r²SCAN with a U missed measured ones by 0.5 eV on average, and was about as often too wide as too narrow.", "r²SCAN+U can choose the wrong magnetic order, or give one to a crystal that really has none."], "structure": {"cell": {"a": 4.904, "b": 5.867, "c": 11.098, "beta": 102.43}, "sites": [["V", "2e", 0.0508, 0.25, 0.3063], ["Sb", "2e", 0.4999, 0.25, 0.7821], ["P", "2e", 0.5435, 0.25, 0.1244], ["P", "2e", 0.8989, 0.25, 0.5759], ["O", "2e", 0.2198, 0.25, 0.6199], ["O", "2e", 0.2688, 0.25, 0.1653], ["O", "2e", 0.5213, 0.25, 0.9886], ["O", "2e", 0.8221, 0.25, 0.4373], ["O", "4f", 0.2217, 0.5394, 0.3672], ["O", "4f", 0.2643, 0.5489, 0.8085]], "relaxed_in": "r²SCAN+U (U = 1 eV on V)", "starting_structure": "a calculated one from the Materials Project"}, "values": {"infrared_active_lines": 33, "strongest_line_cm-1": 1149, "its_intensity_km_per_mol": 2738, "total_intensity_km_per_mol": 11587, "highest_polar_longitudinal_frequency_cm-1": 1303, "lines": [{"frequency_cm-1": 51, "symmetry": "Ag", "relative_intensity": null, "raman_active": true, "kinetic_energy": "Sb 37%, O 35%, P 15%"}, {"frequency_cm-1": 80, "symmetry": "Bg", "relative_intensity": null, "raman_active": true, "kinetic_energy": "Sb 61%, O 20%"}, {"frequency_cm-1": 106, "symmetry": "Ag", "relative_intensity": null, "raman_active": true, "kinetic_energy": "Sb 76%, O 19%"}, {"frequency_cm-1": 119, "symmetry": "Au (∥ b)", "relative_intensity": 3, "raman_active": false, "kinetic_energy": "Sb 43%, O 36%"}, {"frequency_cm-1": 121, "symmetry": "Bu (⊥ b)", "relative_intensity": 7, "raman_active": false, "kinetic_energy": "Sb 43%, O 38%"}, {"frequency_cm-1": 142, "symmetry": "Ag", "relative_intensity": null, "raman_active": true, "kinetic_energy": "O 45%, Sb 29%, P 16%"}, {"frequency_cm-1": 143, "symmetry": "Bg", "relative_intensity": null, "raman_active": true, "kinetic_energy": "O 61%, Sb 20%"}, {"frequency_cm-1": 153, "symmetry": "Bg", "relative_intensity": null, "raman_active": true, "kinetic_energy": "O 81%", "motion": "turns PO₄ groups"}, {"frequency_cm-1": 158, "symmetry": "Bu (⊥ b)", "relative_intensity": 1, "raman_active": false, "kinetic_energy": "O 81%", "motion": "turns PO₄ groups"}, {"frequency_cm-1": 165, "symmetry": "Au (∥ b)", "relative_intensity": 2, "raman_active": false, "kinetic_energy": "O 72%, P 22%", "motion": "shifts PO₄ groups"}, {"frequency_cm-1": 176, "symmetry": "Bu (⊥ b)", "relative_intensity": 1, "raman_active": false, "kinetic_energy": "Sb 40%, O 36%"}, {"frequency_cm-1": 184, "symmetry": "Ag", "relative_intensity": null, "raman_active": true, "kinetic_energy": "O 58%, Sb 21%"}, {"frequency_cm-1": 190, "symmetry": "Au (∥ b)", "relative_intensity": 8, "raman_active": false, "kinetic_energy": "O 84%", "motion": "turns PO₄ groups"}, {"frequency_cm-1": 195, "symmetry": "Ag", "relative_intensity": null, "raman_active": true, "kinetic_energy": "O 72%, P 21%", "motion": "shifts PO₄ groups"}, {"frequency_cm-1": 196, "symmetry": "Bu (⊥ b)", "relative_intensity": 1, "raman_active": false, "kinetic_energy": "O 60%, P 18%, Sb 17%", "motion": "shifts PO₄ groups"}, {"frequency_cm-1": 198, "symmetry": "Bg", "relative_intensity": null, "raman_active": true, "kinetic_energy": "O 68%, P 19%"}, {"frequency_cm-1": 219, "symmetry": "Ag", "relative_intensity": null, "raman_active": true, "kinetic_energy": "O 58%, V 27%"}, {"frequency_cm-1": 224, "symmetry": "Bg", "relative_intensity": null, "raman_active": true, "kinetic_energy": "O 80%", "motion": "turns PO₄ groups"}, {"frequency_cm-1": 232, "symmetry": "Au (∥ b)", "relative_intensity": 0, "raman_active": false, "kinetic_energy": "O 83%, V 16%", "motion": "turns PO₄ groups"}, {"frequency_cm-1": 239, "symmetry": "Ag", "relative_intensity": null, "raman_active": true, "kinetic_energy": "O 49%, V 34%, P 16%"}, {"frequency_cm-1": 239, "symmetry": "Au (∥ b)", "relative_intensity": 3, "raman_active": false, "kinetic_energy": "O 91%", "motion": "turns PO₄ groups"}, {"frequency_cm-1": 242, "symmetry": "Bg", "relative_intensity": null, "raman_active": true, "kinetic_energy": "O 84%", "motion": "turns PO₄ groups"}, {"frequency_cm-1": 261, "symmetry": "Ag", "relative_intensity": null, "raman_active": true, "kinetic_energy": "O 59%, P 16%, V 16%", "motion": "shifts PO₄ groups"}, {"frequency_cm-1": 262, "symmetry": "Bu (⊥ b)", "relative_intensity": 9, "raman_active": false, "kinetic_energy": "O 54%, V 31%"}, {"frequency_cm-1": 285, "symmetry": "Bu (⊥ b)", "relative_intensity": 2, "raman_active": false, "kinetic_energy": "O 52%, P 27%, V 17%", "motion": "shifts PO₄ groups"}, {"frequency_cm-1": 319, "symmetry": "Au (∥ b)", "relative_intensity": 12, "raman_active": false, "kinetic_energy": "O 91%", "motion": "turns PO₄ groups"}, {"frequency_cm-1": 323, "symmetry": "Bg", "relative_intensity": null, "raman_active": true, "kinetic_energy": "O 84%", "motion": "turns PO₄ groups"}, {"frequency_cm-1": 327, "symmetry": "Bu (⊥ b)", "relative_intensity": 13, "raman_active": false, "kinetic_energy": "O 47%, V 34%"}, {"frequency_cm-1": 338, "symmetry": "Ag", "relative_intensity": null, "raman_active": true, "kinetic_energy": "O 72%, V 21%"}, {"frequency_cm-1": 358, "symmetry": "Au (∥ b)", "relative_intensity": 14, "raman_active": false, "kinetic_energy": "O 96%", "motion": "bends PO₄ groups"}, {"frequency_cm-1": 359, "symmetry": "Bu (⊥ b)", "relative_intensity": 16, "raman_active": false, "kinetic_energy": "O 50%, V 47%"}, {"frequency_cm-1": 359, "symmetry": "Ag", "relative_intensity": null, "raman_active": true, "kinetic_energy": "V 43%, O 29%, P 20%"}, {"frequency_cm-1": 361, "symmetry": "Bg", "relative_intensity": null, "raman_active": true, "kinetic_energy": "O 87%", "motion": "bends PO₄ groups"}, {"frequency_cm-1": 378, "symmetry": "Au (∥ b)", "relative_intensity": 4, "raman_active": false, "kinetic_energy": "O 83%, V 16%"}, {"frequency_cm-1": 382, "symmetry": "Bg", "relative_intensity": null, "raman_active": true, "kinetic_energy": "O 98%", "motion": "bends PO₄ groups"}, {"frequency_cm-1": 450, "symmetry": "Au (∥ b)", "relative_intensity": 12, "raman_active": false, "kinetic_energy": "O 90%", "motion": "bends PO₄ groups"}, {"frequency_cm-1": 451, "symmetry": "Bg", "relative_intensity": null, "raman_active": true, "kinetic_energy": "O 83%, V 17%", "motion": "stretches V–O"}, {"frequency_cm-1": 460, "symmetry": "Ag", "relative_intensity": null, "raman_active": true, "kinetic_energy": "O 79%", "motion": "bends PO₄ groups"}, {"frequency_cm-1": 468, "symmetry": "Bu (⊥ b)", "relative_intensity": 4, "raman_active": false, "kinetic_energy": "O 86%", "motion": "bends PO₄ groups"}, {"frequency_cm-1": 486, "symmetry": "Ag", "relative_intensity": null, "raman_active": true, "kinetic_energy": "O 90%", "motion": "bends PO₄ groups"}, {"frequency_cm-1": 508, "symmetry": "Bu (⊥ b)", "relative_intensity": 6, "raman_active": false, "kinetic_energy": "O 94%", "motion": "bends PO₄ groups"}, {"frequency_cm-1": 514, "symmetry": "Au (∥ b)", "relative_intensity": 0, "raman_active": false, "kinetic_energy": "O 53%, P 34%", "motion": "bends PO₄ groups"}, {"frequency_cm-1": 525, "symmetry": "Au (∥ b)", "relative_intensity": 15, "raman_active": false, "kinetic_energy": "O 66%, P 30%", "motion": "bends PO₄ groups"}, {"frequency_cm-1": 526, "symmetry": "Bu (⊥ b)", "relative_intensity": 1, "raman_active": false, "kinetic_energy": "O 77%, P 23%", "motion": "bends PO₄ groups"}, {"frequency_cm-1": 542, "symmetry": "Ag", "relative_intensity": null, "raman_active": true, "kinetic_energy": "O 76%, P 23%", "motion": "bends PO₄ groups"}, {"frequency_cm-1": 545, "symmetry": "Bg", "relative_intensity": null, "raman_active": true, "kinetic_energy": "O 72%, P 27%", "motion": "bends PO₄ groups"}, {"frequency_cm-1": 555, "symmetry": "Bg", "relative_intensity": null, "raman_active": true, "kinetic_energy": "O 67%, P 24%", "motion": "bends PO₄ groups"}, {"frequency_cm-1": 556, "symmetry": "Bu (⊥ b)", "relative_intensity": 0, "raman_active": false, "kinetic_energy": "O 68%, P 27%", "motion": "bends PO₄ groups"}, {"frequency_cm-1": 571, "symmetry": "Ag", "relative_intensity": null, "raman_active": true, "kinetic_energy": "O 73%, P 21%", "motion": "bends PO₄ groups"}, {"frequency_cm-1": 630, "symmetry": "Bu (⊥ b)", "relative_intensity": 19, "raman_active": false, "kinetic_energy": "O 74%, P 25%", "motion": "bends PO₄ groups"}, {"frequency_cm-1": 633, "symmetry": "Ag", "relative_intensity": null, "raman_active": true, "kinetic_energy": "O 75%, P 24%", "motion": "bends PO₄ groups"}, {"frequency_cm-1": 663, "symmetry": "Bu (⊥ b)", "relative_intensity": 5, "raman_active": false, "kinetic_energy": "O 72%, P 24%", "motion": "bends PO₄ groups"}, {"frequency_cm-1": 668, "symmetry": "Ag", "relative_intensity": null, "raman_active": true, "kinetic_energy": "O 75%, P 22%", "motion": "bends PO₄ groups"}, {"frequency_cm-1": 851, "symmetry": "Au (∥ b)", "relative_intensity": 28, "raman_active": false, "kinetic_energy": "O 61%, P 38%", "motion": "stretches P–O antisymmetrically"}, {"frequency_cm-1": 854, "symmetry": "Bg", "relative_intensity": null, "raman_active": true, "kinetic_energy": "O 60%, P 39%", "motion": "stretches P–O antisymmetrically"}, {"frequency_cm-1": 897, "symmetry": "Au (∥ b)", "relative_intensity": 55, "raman_active": false, "kinetic_energy": "O 60%, P 40%", "motion": "stretches P–O antisymmetrically"}, {"frequency_cm-1": 900, "symmetry": "Bu (⊥ b)", "relative_intensity": 13, "raman_active": false, "kinetic_energy": "O 86%", "motion": "stretches P–O"}, {"frequency_cm-1": 906, "symmetry": "Bg", "relative_intensity": null, "raman_active": true, "kinetic_energy": "O 57%, P 43%", "motion": "stretches P–O antisymmetrically"}, {"frequency_cm-1": 908, "symmetry": "Ag", "relative_intensity": null, "raman_active": true, "kinetic_energy": "O 83%, P 17%", "motion": "stretches P–O"}, {"frequency_cm-1": 957, "symmetry": "Bu (⊥ b)", "relative_intensity": 8, "raman_active": false, "kinetic_energy": "O 89%", "motion": "stretches P–O"}, {"frequency_cm-1": 959, "symmetry": "Ag", "relative_intensity": null, "raman_active": true, "kinetic_energy": "O 82%, P 17%", "motion": "stretches P–O"}, {"frequency_cm-1": 990, "symmetry": "Bu (⊥ b)", "relative_intensity": 38, "raman_active": false, "kinetic_energy": "O 74%, P 26%", "motion": "stretches P–O antisymmetrically"}, {"frequency_cm-1": 996, "symmetry": "Ag", "relative_intensity": null, "raman_active": true, "kinetic_energy": "O 78%, P 21%", "motion": "stretches P–O"}, {"frequency_cm-1": 1073, "symmetry": "Ag", "relative_intensity": null, "raman_active": true, "kinetic_energy": "O 75%, P 25%", "motion": "stretches P–O antisymmetrically"}, {"frequency_cm-1": 1082, "symmetry": "Bu (⊥ b)", "relative_intensity": 14, "raman_active": false, "kinetic_energy": "O 72%, P 28%", "motion": "stretches P–O antisymmetrically"}, {"frequency_cm-1": 1124, "symmetry": "Ag", "relative_intensity": null, "raman_active": true, "kinetic_energy": "O 61%, P 39%", "motion": "stretches P–O antisymmetrically"}, {"frequency_cm-1": 1149, "symmetry": "Bu (⊥ b)", "relative_intensity": 100, "raman_active": false, "kinetic_energy": "O 60%, P 40%", "motion": "stretches P–O antisymmetrically"}, {"frequency_cm-1": 1186, "symmetry": "Ag", "relative_intensity": null, "raman_active": true, "kinetic_energy": "O 56%, P 44%", "motion": "stretches P–O antisymmetrically"}, {"frequency_cm-1": 1274, "symmetry": "Bu (⊥ b)", "relative_intensity": 6, "raman_active": false, "kinetic_energy": "O 59%, P 41%", "motion": "stretches P–O antisymmetrically"}]}, "ground_state": {"method": "r²SCAN+U", "program": "dft", "energy_above_hull_meV_per_atom": 79, "magnetic_order": "antiferromagnetic"}, "notes_on_the_results": {"notes": ["The Born charges, as means over directions and each element's atoms, are 3.65 for V, 4.42 for Sb, 3.91 for P and −1.99 for O. A line's dipole needn't follow from the mean Born charges, since their principal values run from 2.99 to 4.49 for V, from 3.40 to 5.05 for Sb, from 3.20 to 4.65 for P and from −4.13 to −0.80 for O."]}, "run_times": {"this_property": ["r²SCAN+U finite-difference Γ-point phonons with their ground state (24 atoms, 48 k-points, spin-polarised): 33 min on 16 vCPUs (Intel Xeon).", "r²SCAN+U single point with Berry-phase polarisation, 45 runs (24 atoms, 90 k-points, spin-polarised): 15 s to 1.9 min each on 16 vCPUs, summing to 39 min.", "HSE06 single point (24 atoms, 16 k-points, spin-polarised): 8.0 min on 16 vCPUs (Intel Xeon).", "HSE06 DFPT permittivity and Born charges with their ground state (24 atoms, 16 k-points, further k-points of its own for the field's response, spin-polarised): 13 min on 32 vCPUs (Intel Xeon).", "Together these used 28 vCPU-hours."]}}